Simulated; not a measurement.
{"formula": "MgRh4Se8", "space_group": "F-43m", "property": "Bader charges", "method": {"name": "r²SCAN, with Bader's analysis of the density", "program": "our DFT code", "known_error": "In our tests on over 100 crystals, our DFT code's and VASP's mean charges of an element differed by 0.01 e in the median, and by about 0.3 e at most, in perchlorates, where our DFT code's match a calculation with all the electrons."}, "notes": ["Sites are numbered by element in the order of the structure's list, and are given only where an element's atoms differ by 0.05 e or more.", "A Bader charge is not an oxidation state: in a salt it's usually smaller, and in an alloy it also counts how the atoms share the space.", "Our own script averages the atoms' charges, and gives any maximum of the density on a bond between two like atoms of a non-metal or metalloid to those atoms.", "Electrons between the atoms, as in an electride, count as an atom's unless the density has a maximum there."], "values": {"mean_charges_e": {"Mg": 1.62, "Rh": 0.36, "Se": -0.38}, "charges_of_unlike_sites_e": {"Se1": -0.58, "Se2": -0.19}, "mean_basin_volumes_Å3": {"Mg": 7.0, "Rh": 15.6, "Se": 27.4}}, "structure": {"cell": {"a": 10.493}, "sites": [["Mg", "4a", 0, 0, 0], ["Rh", "16e", 0.3781, 0.3781, 0.3781], ["Se", "16e", 0.1391, 0.1391, 0.1391], ["Se", "16e", 0.6134, 0.6134, 0.6134]], "relaxed_in": "r²SCAN", "starting_structure": "a calculated one from the Alexandria database"}, "ground_state": {"method": "r²SCAN", "program": "our DFT code", "energy_above_hull_meV_per_atom": 91, "magnetic_order": "none"}, "run_times": {"this_property": ["Our DFT code, r²SCAN single point with Bader charges (13 atoms, 7×7×7 k-mesh): 54 s on 4 vCPUs (Intel Xeon)."]}}